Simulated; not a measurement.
{"formula": "CrWN2", "space_group": "Amm2", "property": "surface energy and work function", "of": {"face": "(0 0 1)", "terminations": ["W, with Cr at 0.74 Å beneath it as cut", "2 N, with Cr at 0.13 Å beneath it as cut"]}, "method": {"name": "r²SCAN on a slab", "program": "dft", "known_error": "In our r²SCAN tests on four faces of Fe and Ni, work functions were 0.25 to 1.0 eV too low, and Fe's mean surface energy matched measurement; other magnets' are untested."}, "notes": ["The slab was started in the crystal's magnetic order, and no other was tried at the face.", "The surface stress is rough: in our test on one face of a metal, it went from 0.8 to 1.9 N/m with the mesh and the thickness.", "The moments are sizes, for each element's outermost atoms, however deep those lie. Each is within a sphere whose radius is about 0.4 of its atom's shortest bond, so a change in that bond at the face changes the value by that alone.", "The cut breaks 12.5 Cr–Cr (2.92 Å), 12.5 W–N (2.11 Å) and 12.5 W–W (2.92 Å) bonds per nm², for the two new faces together.", "The slab's two sides differ, so its energy and stress are their means, and any pair of numbers is in the order of the terminations.", "The slab is bare and stoichiometric. A learned potential (PET-OMat) chose its cut and starting positions, from which r²SCAN relaxed it, with its middle held. A reconstruction may have been missed, and no other thickness was tried.", "The values leave out spin–orbit coupling.", "The remaining notes are on the crystal's structure and ground state.", "r²SCAN can give a metal moments that are too large, or that the real one lacks, and can choose the wrong order."], "caution": "Some of these results are doubtful; see the notes after them.", "values": {"mean_surface_energy_J_per_m2": 2.25, "work_function_eV": [4.06, 4.52], "mean_tensile_surface_stress_averaged_over_directions_N_per_m": 4.4, "outer_atoms_move_out_from_slab_middle_A": [{"W": -0.46}, {"N": -0.1}], "moment_within_spheres_of_topmost_atoms_μB": [{"Cr": 2.67}, {"Cr": 2.65}], "their_moment_within_spheres_in_the_crystal_μB": [{"Cr": 2.84}, {"Cr": 2.84}]}, "structure": {"cell": {"a": 5.594, "b": 2.855, "c": 5.096}, "sites": [["Cr", "2a", 0, 0, 0], ["W", "2b", 0.5, 0, 0.1444], ["N", "4c", 0.2707, 0, 0.4738]], "relaxed_in": "r²SCAN", "starting_structure": "a calculated one from the Materials Project", "slab": {"atoms": 48, "thickness_A": 15.3, "surface_cell": {"a": 5.59, "b": 5.71, "gamma": 90.0}}}, "ground_state": {"method": "r²SCAN", "program": "dft", "energy_above_hull_meV_per_atom": 46, "magnetic_order": "antiferromagnetic"}, "notes_on_the_results": {"notes": ["Relaxing moves N atoms by up to 1.7 Å, so the values are of a face that has rearranged, and may no longer end as it was cut.", "The remaining notes are on the crystal's structure and ground state.", "The crystal's relaxation began in space group R3m with 4 atoms in the primitive cell, and didn't keep that symmetry.", "The ground state's bands, in r²SCAN, touch or overlap only slightly, and that functional can close a real gap."]}, "run_times": {"this_property": ["The learned potential PET-OMat, first guess at the structure, which DFT may not use (8 atoms): 11 s on 4 vCPUs (Intel Xeon).", "The learned potential PET-OMat, screening and relaxations of candidate slabs, 3 runs (at most 96 atoms): from 41 s (1 face) to 3.0 min (12 faces) on 16 vCPUs, summing to 5.3 min.", "r²SCAN relaxation in a fixed cell, 3 runs (spin-polarised, cell with vacuum): from 2.0 min (16 atoms, 104 k-points, 15 steps) to 11 min (40 atoms, 49 k-points, 17 steps) on 16 vCPUs, summing to 17 min.", "r²SCAN single point, 6 runs (spin-polarised): from 20 s (8 atoms, 2,508 k-points) to 3.5 min (48 atoms, 100 k-points, cell with vacuum) on 16 vCPUs, summing to 7.9 min.", "Together these used 7.9 vCPU-hours.", "These runs were for 3 cuts of its faces together."]}}